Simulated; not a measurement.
{"formula": "BaSbO(BO3)", "space_group": "Pnma", "property": "Mössbauer parameters", "of": {"nucleus": "121Sb"}, "method": {"name": "r²SCAN", "program": "dft", "known_error": "In our tests its isomer shifts missed 16 measured ones by 0.5 mm/s on average, and its quadrupole couplings missed 83 measured ones of various elements, three of them Sb's, by 10% in the median."}, "notes": ["The parameters are for atoms at rest. Velocities are for the γ ray of 37.13 keV. The coupling is eQVzz, for the ground level's tabulated quadrupole moment Q of −543 mb (Stone, IAEA, INDC(NDS)-0833, 2021).", "The isomer shift is against InSb, from the density at the nucleus by a straight line that is fitted to the measured shifts of 16 sites. In our tests that line put InSb itself at +0.47 mm/s, and not at zero. How well it ranks similar crystals hasn't been tested.", "Spin–orbit coupling is left out, which can move the gradients at and beside Sb. In our tests it moved some heavy elements' by next to nothing, and Bi's in Bi₂Se₃ by over half.", "The remaining notes are on the crystal's structure and ground state.", "The gap in r²SCAN is typically 20 to 30% too narrow, by our tests."], "values": {"sites": {"Sb": {"isomer_shift_mm_per_s": -3.03, "quadrupole_coupling_mm_per_s": 21.44, "Vzz_1e21_V_per_m2": -48.9, "asymmetry": 0.35, "Vzz_axis": "at 28° to its shortest bond (to O)"}}}, "structure": {"cell": {"a": 8.662, "b": 5.076, "c": 9.824}, "sites": [["Ba", "4c", 0.0063, 0.25, 0.1883], ["Sb", "4c", 0.1964, 0.25, 0.5523], ["B", "4c", 0.298, 0.25, 0.9511], ["O", "4c", 0.3036, 0.25, 0.0908], ["O", "4c", 0.4132, 0.25, 0.5802], ["O", "8d", 0.2061, 0.5101, 0.3856]], "relaxed_in": "r²SCAN", "starting_structure": "a guess, made by putting other elements into another crystal's structure, and relaxing or resizing it with learned potentials"}, "ground_state": {"method": "r²SCAN", "program": "dft", "energy_above_hull_meV_per_atom": 0, "magnetic_order": "none"}, "notes_on_the_results": {"notes": ["By Löwdin's projections, Sb's valence shell holds 1.58 s and 1.92 p electrons, of which the p orbital along the axis of Vzz holds 0.86 electrons, and the two across it 0.53 each on average. These counts move charge from anions to cations, so they compare only between sites with like neighbours, and to about 0.03 electron. In our tests such counts followed large changes of a gradient, but not always those of about 10%. In a few test crystals an s electron was worth about −19 mm/s of shift, and a p electron +1."]}, "run_times": {"this_property": ["r²SCAN single point with electric field gradients (28 atoms, 90 k-points): 8 s on 16 vCPUs (AMD EPYC).", "r²SCAN single point (28 atoms, 90 k-points): 12 s on 16 vCPUs (AMD EPYC).", "Together these used 5.3 vCPU-minutes."]}}